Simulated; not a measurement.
{"film": "amorphous GeS₂", "gas": "HCl", "bond": "S–S", "reaction": "S–S + HCl → S–Cl + H–S", "method": "Plane-wave PAW DFT in VASP 6.6.1, at Γ, in fixed periodic cells with one molecule and no spin. The learned potential PET-MAD, with D3(BJ), proposed paths from each bond's roomiest sides, chose the bonds that DFT repeats, and chose the optimiser's steps. r²SCAN+rVV10 converged every minimum and saddle on its own forces at 400 eV, and relaxed down both sides of each saddle. Vibrations, and the energies that an outcome or a doubt quotes, are also at those settings. The other energies are single points at those structures, at 600 eV and with harder PAW datasets for most non-metals, in r²SCAN+rVV10, r²SCAN, rev-vdW-DF2 and PBE0-D3(BJ), of which the last three may prefer other structures. The top and the products were also tried as a triplet and with opposed spins, in r²SCAN+rVV10.", "cells": "The film is modelled by 6 periodic cells, with no surface, which were chosen from 10 for a low energy and a wide gap. First a learned NEP potential quenched them from the melt at a median of about 0.5 K/ps under 0.3 GPa, and the learned PET-MAD-S 1.6 annealed those. r²SCAN, in an earlier build of our DFT code, then aged each by keeping whichever of over 100 local disturbances lowered it, and r²SCAN+rVV10 relaxed it to zero stress. This record uses 5 of them, with their atoms relaxed again in VASP.", "atoms_in_a_cell": {"Ge": 34, "S": 68}, "check_against_measurements": "These reactions missed our check against the literature, which is thin, and covers only H₂O and H₂ at Si–O, Ge–O, Si–Si and Si–N. With zero-point energies, r²SCAN+rVV10's lowest energies of reaction were 0.5 to 1.6 eV under four measured enthalpies, in silica, a sodium silicate and amorphous silicon, with one sign right. That mean error of 1.1 eV, or 530% of their size, misses both our first mark of 35% and the looser 0.3 eV that replaced it. Looking afterwards, we found each measured value between our lowest and typical ones, so these quickly made cells' most strained bonds are probably weaker than those that such measurements see. Only two of three measured orders were right, as H₂ came out harder to free from silicon than from its nitride. Two barriers met their mark of 25% on average, which says little: H₂'s release from silicon was 36% too high, and SiO₂'s typical barrier for H₂O matched a value that a model only extrapolates from the growth of cracks.", "known_errors": "In 14 such reactions of small molecules, all four functionals put the top too low against CCSD(T), by 0.16 to 0.23 eV on average (12 to 18%). So their agreement doesn't bound the error, and a rate may be 10³ to 10⁴ times too high at 25 °C, though tunnelling would raise the true one. Their energies of reaction were 0.03 to 0.05 eV off (4 to 8%). At 26 bonds in films, none of them a sulphide or selenide, our second DFT code agreed in r²SCAN+rVV10 to about 0.01 eV (1 to 2%). So did a 2×2×2 mesh, but for In₂O₃ and silicon's Si–Si, where it was 0.05 to 0.08 eV higher (3 to 13%). The search can miss the molecule's lowest pose near a bond, which leaves a barrier too low. The rest is by the learned potential. In a cell twice as wide, tops moved by 0.05 eV on average (3%) and products by 0.08 eV (13%), mostly down. The choice of random bonds leaves a typical value unsure by about 0.2 eV (11% of a top, and 27% of an energy of reaction), and a lowest value depends on these cells' few most strained bonds. In eight cases of silicon's compounds with no metal, a search with twice the effort moved no lowest or median top or energy of reaction by over 0.07 eV (7% of their mean size).", "definitions": "The molecule H–Y splits across one of the film's bonds M–X, to give M–Y and X–H. Here M is S, X is S, and Y is the molecule's Cl. Energies over the free gas include the strain of making room in a cell of fixed volume, which a surface would spare, and which can outweigh the bonds' own energies in a dense film or for a large molecule. The molecule reacts alone, inside the film. A second molecule, a surface, a charge or a radical can lower the barrier greatly. Other reactions, as where H goes to an atom that isn't bonded to M, weren't searched, and may be easier or end lower. These products too may lie lower once they have moved further apart. The top is the path's highest saddle, and the barrier counts from the lowest minimum found before it, which is usually the intact molecule near the bond or bound to M. Its way through the film to that minimum isn't included, and may be the slower step. The potential also proposed other forms of the molecule and of the products near the path's two ends, and the ways between those and the path weren't followed. The energy of reaction is that of the products' lowest form found. Where the film relaxed lower once the gas was taken away, energies count from that. Rates are for one bond, by harmonic transition-state theory, with no tunnelling or back reaction. Only the molecule, M, X and X's own H vibrate, none more softly than 60 cm⁻¹. A prefactor goes with the barrier as given, and so holds the zero-point term. The rate at 1 bar is the rate once there times the chance that a molecule is there, in equilibrium with an ideal gas, and free energies have each gas at 1 bar. The film needn't last at these temperatures.", "search": "The cells have 26 such bonds, counting each from both ends. The potential searched 26 at random. At the random ones it found products that didn't last at 18, a saddle at 7 and no path at 1. Those counts aren't DFT's. At each bond with a barrier the potential then tried eight more poses of the intact molecule, and any in which the film had moved far or settled was passed over. DFT relaxed the lowest if it looked likely to add at least 0.08 eV and a tenth to the barrier, beyond any lasting change of the film at the path's start. ", "summary_eV": {"the lowest top over the free gas": {"r²SCAN+rVV10": 1.07, "r²SCAN": 1.34, "rev-vdW-DF2": 0.93, "PBE0-D3(BJ)": 1.23, "note": "Of the 6 bonds studied, the molecule splits at another bond first at 1. The path's stretches weren't all joined by saddles' own descents, so it may have a further hump."}, "the barrier at the bond with the lowest top": {"r²SCAN+rVV10": 1.39, "r²SCAN": 1.43, "rev-vdW-DF2": 1.28, "PBE0-D3(BJ)": 1.56, "note": "Of the 6 bonds studied, the molecule splits at another bond first at 1. The path's stretches weren't all joined by saddles' own descents, so it may have a further hump."}, "the lowest energy of reaction": {"r²SCAN+rVV10": -0.28, "r²SCAN": -0.08, "rev-vdW-DF2": -0.24, "PBE0-D3(BJ)": -0.34}, "a typical top over the free gas": {"r²SCAN+rVV10": 1.49, "r²SCAN": 1.71, "rev-vdW-DF2": 1.31, "PBE0-D3(BJ)": 1.65, "note": "It's over 2 bonds. The potential found a path of this reaction's own at only 7 of 26 random bonds. Of the 3 typical bonds studied, the molecule splits at another bond first at 1."}, "a typical barrier": {"r²SCAN+rVV10": 1.72, "r²SCAN": 1.72, "rev-vdW-DF2": 1.54, "PBE0-D3(BJ)": 1.94, "note": "It's over 2 bonds. The potential found a path of this reaction's own at only 7 of 26 random bonds. Of the 3 typical bonds studied, the molecule splits at another bond first at 1."}, "a typical energy of reaction": {"r²SCAN+rVV10": 0.5, "r²SCAN": 0.75, "rev-vdW-DF2": 0.45, "PBE0-D3(BJ)": 0.47, "note": "It's over 3 bonds. The potential found a path of this reaction's own at only 7 of 26 random bonds."}}, "methods_agree_on": {"the sign of the lowest energy of reaction": true, "the sign of a typical energy of reaction": true, "the order of the bonds' tops": true, "the order of their energies of reaction": true}, "bonds": [{"cell": 1, "atoms_M_and_X": [44, 88], "chosen_for": "a low top", "outcome": "The path has 3 saddles. The barrier counts from another minimum of the molecule's, which lies 0.16 eV under the path's start.", "over_the_free_gas_and_the_bare_film_eV": {"before the top": {"r²SCAN+rVV10": -0.32, "r²SCAN": -0.08, "rev-vdW-DF2": -0.34, "PBE0-D3(BJ)": -0.33}, "top": {"r²SCAN+rVV10": 1.07, "r²SCAN": 1.34, "rev-vdW-DF2": 0.93, "PBE0-D3(BJ)": 1.23}, "products": {"r²SCAN+rVV10": 0.95, "r²SCAN": 1.22, "rev-vdW-DF2": 0.81, "PBE0-D3(BJ)": 0.92}}, "barrier_eV": {"r²SCAN+rVV10": 1.39, "r²SCAN": 1.43, "rev-vdW-DF2": 1.28, "PBE0-D3(BJ)": 1.56}, "r²SCAN+rVV10": {"zero-point_energies_to_add_eV": {"before the top": 0.04, "top": 0.03, "products": 0.07}, "top's_imaginary_wavenumber_with_the_rest_of_the_film_held_per_cm": 463, "each_step's_start,_saddle_and_end_over_the_path's_start,_at_the_search's_settings,_eV": [[0.0, 1.25, 1.12], [1.12, 1.23, 1.19], [0.93, 1.14, 1.12]], "bare_film": {"M's_neighbours_Å": "S 2.06, Ge 2.24", "X's_neighbours_Å": "S 2.05, S 2.06", "angles_at_X_from_M_degrees": [107], "distances_Å": {"M–X": 2.06}, "Bader_charges": {"M": -0.35, "X": 0.02}, "gap_at_Γ_eV": {"r²SCAN+rVV10": 1.96, "PBE0-D3(BJ)": 3.29}}, "before the top": {"distances_Å": {"M–X": 2.06, "M–Y": 6.56, "Y–H": 1.3, "X–H": 6.02}, "Bader_charges": {"M": -0.35, "X": 0.02, "Y": -0.37, "H": 0.31}, "Y's_neighbours_Å": "H 1.30", "gap_at_Γ_eV": {"r²SCAN+rVV10": 1.93, "PBE0-D3(BJ)": 3.25}}, "top": {"distances_Å": {"M–X": 2.08, "M–Y": 3.49, "Y–H": 2.21, "X–H": 1.39}, "Bader_charges": {"M": -0.26, "X": 0.24, "Y": -0.62, "H": 0.19}, "gap_at_Γ_eV": {"r²SCAN+rVV10": 1.88, "PBE0-D3(BJ)": 3.21}}, "products": {"distances_Å": {"M–X": 3.25, "M–Y": 2.09, "Y–H": 3.45, "X–H": 1.36}, "Bader_charges": {"M": -0.09, "X": 0.04, "Y": -0.3, "H": 0.01}, "Y's_neighbours_Å": "S 2.09", "gap_at_Γ_eV": {"r²SCAN+rVV10": 1.97, "PBE0-D3(BJ)": 3.3}}, "atoms_about_M_at_the_top_Å": "S(M) 0.00 0.00 0.00; S(X) 0.36 1.56 1.33; Ge -1.97 0.67 -0.90; H(H) -0.91 1.84 1.80; S 1.07 3.22 0.25; Cl(Y) -1.32 0.19 3.23; S -3.30 0.79 0.91", "rates": {"25 °C": {"log10_prefactor_per_s": 12.3, "log10_rate_once_there_per_s": -11.2, "log10_rate_at_1_bar_per_s": -13.1, "its_range_over_the_methods": [-17.7, -10.7], "free_energy_of_reaction_eV": 1.44}, "400 °C": {"log10_prefactor_per_s": 12.2, "log10_rate_once_there_per_s": 1.8, "log10_rate_at_1_bar_per_s": -2.6, "its_range_over_the_methods": [-4.7, -1.6], "free_energy_of_reaction_eV": 1.98}, "900 °C": {"log10_prefactor_per_s": 12.1, "log10_rate_once_there_per_s": 6.2, "log10_rate_at_1_bar_per_s": 1.0, "its_range_over_the_methods": [-0.1, 1.6], "free_energy_of_reaction_eV": 2.68}}}, "doubts": ["Some of these results are doubtful; see the notes after them."], "notes_on_the_results": {"doubts": ["The path's stretches weren't all joined by saddles' own descents, so it may have a further hump."]}}, {"cell": 1, "atoms_M_and_X": [83, 39], "chosen_for": "a low top", "outcome": "The path has 2 saddles. With the rest of the film held, the reacting atoms have no unstable vibration at the top, so their softest stands in for it, and any rate is rougher. M and X stay bonded in the products.", "over_the_free_gas_and_the_bare_film_eV": {"before the top": {"r²SCAN+rVV10": -0.19, "r²SCAN": 0.08, "rev-vdW-DF2": -0.14, "PBE0-D3(BJ)": -0.21}, "top": {"r²SCAN+rVV10": 1.37, "r²SCAN": 1.62, "rev-vdW-DF2": 1.17, "PBE0-D3(BJ)": 1.54}, "products": {"r²SCAN+rVV10": 0.96, "r²SCAN": 1.22, "rev-vdW-DF2": 0.8, "PBE0-D3(BJ)": 1.03}}, "barrier_eV": {"r²SCAN+rVV10": 1.55, "r²SCAN": 1.54, "rev-vdW-DF2": 1.31, "PBE0-D3(BJ)": 1.75}, "r²SCAN+rVV10": {"zero-point_energies_to_add_eV": {"before the top": 0.04, "top": 0.07, "products": 0.07}, "each_step's_start,_saddle_and_end_over_the_path's_start,_at_the_search's_settings,_eV": [[0.0, 1.01, 1.0], [1.0, 1.57, 1.18]], "bare_film": {"M's_neighbours_Å": "S 2.05, Ge 2.24", "X's_neighbours_Å": "S 2.05, Ge 2.23", "angles_at_X_from_M_degrees": [100], "distances_Å": {"M–X": 2.05}, "Bader_charges": {"M": -0.32, "X": -0.31}, "gap_at_Γ_eV": {"r²SCAN+rVV10": 1.96, "PBE0-D3(BJ)": 3.29}}, "before the top": {"distances_Å": {"M–X": 2.05, "M–Y": 3.54, "Y–H": 1.29, "X–H": 3.0}, "Bader_charges": {"M": -0.31, "X": -0.33, "Y": -0.31, "H": 0.31}, "Y's_neighbours_Å": "H 1.29", "gap_at_Γ_eV": {"r²SCAN+rVV10": 1.95, "PBE0-D3(BJ)": 3.28}}, "top": {"distances_Å": {"M–X": 2.12, "M–Y": 2.69, "Y–H": 4.55, "X–H": 1.37}, "Bader_charges": {"M": -0.17, "X": -0.04, "Y": -0.55, "H": 0.05}, "gap_at_Γ_eV": {"r²SCAN+rVV10": 1.78, "PBE0-D3(BJ)": 3.08}}, "products": {"distances_Å": {"M–X": 2.48, "M–Y": 2.15, "Y–H": 5.11, "X–H": 1.36}, "Bader_charges": {"M": -0.11, "X": -0.25, "Y": -0.35, "H": 0.04}, "Y's_neighbours_Å": "S 2.15", "gap_at_Γ_eV": {"r²SCAN+rVV10": 1.86, "PBE0-D3(BJ)": 3.19}}, "atoms_about_M_at_the_top_Å": "S(M) 0.00 0.00 0.00; S(X) 1.71 -0.75 -1.01; Ge 0.83 1.85 1.03; H(H) 1.34 -0.17 -2.20; Cl(Y) -2.64 0.51 -0.11; Ge 3.48 0.81 -0.91; Ge -3.23 -1.74 1.13; S -0.19 1.12 -3.69; S -2.70 -0.26 2.75; S 3.67 0.79 -3.11", "rates": {"25 °C": {"log10_prefactor_per_s": 11.6, "log10_rate_once_there_per_s": -14.7, "log10_rate_at_1_bar_per_s": -19.0, "its_range_over_the_methods": [-23.3, -15.6], "free_energy_of_reaction_eV": 1.45}, "400 °C": {"log10_prefactor_per_s": 11.6, "log10_rate_once_there_per_s": 0.0, "log10_rate_at_1_bar_per_s": -5.6, "its_range_over_the_methods": [-7.5, -4.1], "free_energy_of_reaction_eV": 2.0}, "900 °C": {"log10_prefactor_per_s": 11.6, "log10_rate_once_there_per_s": 4.9, "log10_rate_at_1_bar_per_s": -0.9, "its_range_over_the_methods": [-2.0, 0.0], "free_energy_of_reaction_eV": 2.7}}}}, {"cell": 2, "atoms_M_and_X": [91, 64], "chosen_for": "being typical", "outcome": "By DFT, the molecule splits at another bond first, so only these products are given, as DFT relaxed them from the potential's.", "over_the_free_gas_and_the_bare_film_eV": {"products": {"r²SCAN+rVV10": 0.77, "r²SCAN": 1.06, "rev-vdW-DF2": 0.75, "PBE0-D3(BJ)": 0.66}}, "r²SCAN+rVV10": {"zero-point_energies_to_add_eV": {"products": 0.07}, "bare_film": {"M's_neighbours_Å": "S 2.06, Ge 2.27", "X's_neighbours_Å": "S 2.06, Ge 2.23", "angles_at_X_from_M_degrees": [100], "distances_Å": {"M–X": 2.06}, "Bader_charges": {"M": -0.32, "X": -0.31}, "gap_at_Γ_eV": {"r²SCAN+rVV10": 1.5, "PBE0-D3(BJ)": 2.79}}, "products": {"distances_Å": {"M–X": 3.11, "M–Y": 2.01, "Y–H": 5.55, "X–H": 1.37}, "Bader_charges": {"M": -0.09, "X": -0.37, "Y": -0.28, "H": 0.05}, "Y's_neighbours_Å": "S 2.01", "gap_at_Γ_eV": {"r²SCAN+rVV10": 1.54, "PBE0-D3(BJ)": 2.83}}, "atoms_about_M_in_the_products_Å": "S(M) 0.00 0.00 0.00; Cl(Y) -1.94 -0.55 -0.06; Ge -0.05 1.18 1.91; S(X) 0.59 2.29 -2.02; Ge 0.45 3.81 -0.44; H(H) 0.88 3.27 -2.93; S 2.15 4.07 -4.68", "rates": {"25 °C": {"free_energy_of_reaction_eV": 1.27}, "400 °C": {"free_energy_of_reaction_eV": 1.83}, "900 °C": {"free_energy_of_reaction_eV": 2.54}}}}, {"cell": 3, "atoms_M_and_X": [83, 61], "chosen_for": "being typical", "outcome": "The path has 2 saddles.", "over_the_free_gas_and_the_bare_film_eV": {"before the top": {"r²SCAN+rVV10": -0.14, "r²SCAN": 0.12, "rev-vdW-DF2": -0.13, "PBE0-D3(BJ)": -0.2}, "top": {"r²SCAN+rVV10": 1.35, "r²SCAN": 1.61, "rev-vdW-DF2": 1.25, "PBE0-D3(BJ)": 1.5}, "products": {"r²SCAN+rVV10": 0.38, "r²SCAN": 0.64, "rev-vdW-DF2": 0.38, "PBE0-D3(BJ)": 0.39}}, "barrier_eV": {"r²SCAN+rVV10": 1.48, "r²SCAN": 1.49, "rev-vdW-DF2": 1.38, "PBE0-D3(BJ)": 1.7}, "r²SCAN+rVV10": {"zero-point_energies_to_add_eV": {"before the top": 0.04, "top": 0.0, "products": 0.05}, "top's_imaginary_wavenumber_with_the_rest_of_the_film_held_per_cm": 899, "each_step's_start,_saddle_and_end_over_the_path's_start,_at_the_search's_settings,_eV": [[0.0, 0.99, 0.75], [0.75, 1.51, 0.53]], "bare_film": {"M's_neighbours_Å": "S 2.06, Ge 2.25", "X's_neighbours_Å": "S 2.06, Ge 2.23", "angles_at_X_from_M_degrees": [95], "distances_Å": {"M–X": 2.06}, "Bader_charges": {"M": -0.32, "X": -0.32}, "gap_at_Γ_eV": {"r²SCAN+rVV10": 1.73, "PBE0-D3(BJ)": 3.0}}, "before the top": {"distances_Å": {"M–X": 2.06, "M–Y": 3.65, "Y–H": 1.29, "X–H": 3.75}, "Bader_charges": {"M": -0.34, "X": -0.31, "Y": -0.34, "H": 0.31}, "Y's_neighbours_Å": "H 1.29", "gap_at_Γ_eV": {"r²SCAN+rVV10": 1.77, "PBE0-D3(BJ)": 3.04}}, "top": {"distances_Å": {"M–X": 2.73, "M–Y": 2.11, "Y–H": 3.17, "X–H": 1.84}, "Bader_charges": {"M": 0.02, "X": -0.62, "Y": -0.29, "H": 0.2}, "other_bonds_changed": {"made": {"S(M)–H(H)": 1}}, "gap_at_Γ_eV": {"r²SCAN+rVV10": 1.83, "PBE0-D3(BJ)": 3.11}}, "products": {"distances_Å": {"M–X": 4.24, "M–Y": 2.03, "Y–H": 2.24, "X–H": 1.35}, "Bader_charges": {"M": -0.1, "X": -0.33, "Y": -0.25, "H": 0.04}, "Y's_neighbours_Å": "S 2.03", "gap_at_Γ_eV": {"r²SCAN+rVV10": 1.83, "PBE0-D3(BJ)": 3.11}}, "atoms_about_M_at_the_top_Å": "S(M) 0.00 0.00 0.00; H(H) 1.43 0.12 0.12; Cl(Y) -1.07 -1.82 0.01; Ge 0.31 0.32 -2.34; S(X) 1.98 1.88 0.16; Ge 0.63 3.21 -0.88", "rates": {"25 °C": {"log10_prefactor_per_s": 13.4, "log10_rate_once_there_per_s": -11.7, "log10_rate_at_1_bar_per_s": -16.8, "its_range_over_the_methods": [-21.3, -15.2], "free_energy_of_reaction_eV": 0.82}, "400 °C": {"log10_prefactor_per_s": 13.0, "log10_rate_once_there_per_s": 1.9, "log10_rate_at_1_bar_per_s": -4.0, "its_range_over_the_methods": [-6.1, -3.4], "free_energy_of_reaction_eV": 1.3}, "900 °C": {"log10_prefactor_per_s": 12.8, "log10_rate_once_there_per_s": 6.5, "log10_rate_at_1_bar_per_s": 0.5, "its_range_over_the_methods": [-0.7, 0.9], "free_energy_of_reaction_eV": 1.91}}}}, {"cell": 4, "atoms_M_and_X": [62, 41], "chosen_for": "being typical", "outcome": "The path has one saddle. The products' lowest form is 0.07 eV under the path's own end.", "over_the_free_gas_and_the_bare_film_eV": {"before the top": {"r²SCAN+rVV10": -0.33, "r²SCAN": -0.14, "rev-vdW-DF2": -0.34, "PBE0-D3(BJ)": -0.36}, "top": {"r²SCAN+rVV10": 1.63, "r²SCAN": 1.81, "rev-vdW-DF2": 1.36, "PBE0-D3(BJ)": 1.81}, "products": {"r²SCAN+rVV10": 0.34, "r²SCAN": 0.55, "rev-vdW-DF2": 0.24, "PBE0-D3(BJ)": 0.38}}, "barrier_eV": {"r²SCAN+rVV10": 1.96, "r²SCAN": 1.95, "rev-vdW-DF2": 1.7, "PBE0-D3(BJ)": 2.18}, "r²SCAN+rVV10": {"zero-point_energies_to_add_eV": {"before the top": 0.03, "top": 0.05, "products": 0.05}, "top's_imaginary_wavenumber_with_the_rest_of_the_film_held_per_cm": 74, "bare_film": {"M's_neighbours_Å": "S 2.06, Ge 2.24", "X's_neighbours_Å": "S 2.06, Ge 2.23", "angles_at_X_from_M_degrees": [94], "distances_Å": {"M–X": 2.06}, "Bader_charges": {"M": -0.33, "X": -0.32}, "gap_at_Γ_eV": {"r²SCAN+rVV10": 1.31, "PBE0-D3(BJ)": 2.73}}, "before the top": {"distances_Å": {"M–X": 2.07, "M–Y": 3.78, "Y–H": 1.29, "X–H": 2.48}, "Bader_charges": {"M": -0.32, "X": -0.33, "Y": -0.35, "H": 0.32}, "Y's_neighbours_Å": "H 1.29", "gap_at_Γ_eV": {"r²SCAN+rVV10": 1.31, "PBE0-D3(BJ)": 2.73}}, "top": {"distances_Å": {"M–X": 2.13, "M–Y": 2.5, "Y–H": 3.67, "X–H": 1.36}, "Bader_charges": {"M": -0.06, "X": -0.01, "Y": -0.55, "H": 0.06}, "gap_at_Γ_eV": {"r²SCAN+rVV10": 1.33, "PBE0-D3(BJ)": 2.75}}, "products": {"distances_Å": {"M–X": 2.81, "M–Y": 2.09, "Y–H": 5.14, "X–H": 1.35}, "Bader_charges": {"M": -0.1, "X": -0.29, "Y": -0.31, "H": 0.03}, "Y's_neighbours_Å": "S 2.09", "gap_at_Γ_eV": {"r²SCAN+rVV10": 1.29, "PBE0-D3(BJ)": 2.71}}, "atoms_about_M_at_the_top_Å": "S(M) 0.00 0.00 0.00; S(X) -0.54 -0.94 -1.84; Ge 1.57 1.24 -1.24; Cl(Y) -1.18 -0.62 2.11; H(H) -1.83 -1.14 -1.46; Ge -1.18 0.97 -3.12", "rates": {"25 °C": {"log10_prefactor_per_s": 11.7, "log10_rate_once_there_per_s": -21.5, "log10_rate_at_1_bar_per_s": -22.7, "its_range_over_the_methods": [-25.8, -18.0], "free_energy_of_reaction_eV": 0.78}, "400 °C": {"log10_prefactor_per_s": 11.8, "log10_rate_once_there_per_s": -2.9, "log10_rate_at_1_bar_per_s": -6.7, "its_range_over_the_methods": [-8.1, -4.7], "free_energy_of_reaction_eV": 1.27}, "900 °C": {"log10_prefactor_per_s": 11.8, "log10_rate_once_there_per_s": 3.4, "log10_rate_at_1_bar_per_s": -1.2, "its_range_over_the_methods": [-2.0, 0.0], "free_energy_of_reaction_eV": 1.89}}}}, {"cell": 5, "atoms_M_and_X": [71, 100], "chosen_for": "low products", "outcome": "The path has one saddle. The barrier counts from another minimum of the molecule's, which lies 0.03 eV under the path's start.", "over_the_free_gas_and_the_bare_film_eV": {"before the top": {"r²SCAN+rVV10": -0.45, "r²SCAN": -0.23, "rev-vdW-DF2": -0.47, "PBE0-D3(BJ)": -0.46}, "top": {"r²SCAN+rVV10": 1.61, "r²SCAN": 1.85, "rev-vdW-DF2": 1.41, "PBE0-D3(BJ)": 1.78}, "products": {"r²SCAN+rVV10": -0.28, "r²SCAN": -0.08, "rev-vdW-DF2": -0.24, "PBE0-D3(BJ)": -0.34}}, "barrier_eV": {"r²SCAN+rVV10": 2.06, "r²SCAN": 2.09, "rev-vdW-DF2": 1.88, "PBE0-D3(BJ)": 2.25}, "r²SCAN+rVV10": {"zero-point_energies_to_add_eV": {"before the top": 0.03, "top": 0.05, "products": 0.06}, "top's_imaginary_wavenumber_with_the_rest_of_the_film_held_per_cm": 25, "bare_film": {"M's_neighbours_Å": "S 2.06, Ge 2.28", "X's_neighbours_Å": "S 2.06, Ge 2.31", "angles_at_X_from_M_degrees": [114], "distances_Å": {"M–X": 2.06}, "Bader_charges": {"M": -0.3, "X": -0.3}, "gap_at_Γ_eV": {"r²SCAN+rVV10": 1.48, "PBE0-D3(BJ)": 2.72}}, "before the top": {"distances_Å": {"M–X": 2.06, "M–Y": 4.13, "Y–H": 1.3, "X–H": 7.08}, "Bader_charges": {"M": -0.29, "X": -0.3, "Y": -0.37, "H": 0.32}, "Y's_neighbours_Å": "H 1.30", "gap_at_Γ_eV": {"r²SCAN+rVV10": 1.5, "PBE0-D3(BJ)": 2.74}}, "top": {"distances_Å": {"M–X": 2.05, "M–Y": 2.69, "Y–H": 2.85, "X–H": 1.38}, "Bader_charges": {"M": -0.08, "X": -0.02, "Y": -0.62, "H": 0.12}, "gap_at_Γ_eV": {"r²SCAN+rVV10": 0.96, "PBE0-D3(BJ)": 2.12}}, "products": {"distances_Å": {"M–X": 3.16, "M–Y": 2.04, "Y–H": 6.27, "X–H": 1.35}, "Bader_charges": {"M": -0.09, "X": -0.37, "Y": -0.25, "H": 0.05}, "Y's_neighbours_Å": "S 2.04", "gap_at_Γ_eV": {"r²SCAN+rVV10": 1.47, "PBE0-D3(BJ)": 2.71}}, "atoms_about_M_at_the_top_Å": "S(M) 0.00 0.00 0.00; S(X) -1.32 -0.52 -1.48; Ge 1.09 1.77 -1.05; H(H) -2.26 -0.87 -0.54; Cl(Y) -1.31 -0.95 2.15; Ge -1.71 -2.89 -2.39; S -4.38 -0.72 0.52", "rates": {"25 °C": {"log10_prefactor_per_s": 11.5, "log10_rate_once_there_per_s": -23.3, "log10_rate_at_1_bar_per_s": -23.4, "its_range_over_the_methods": [-26.7, -20.4], "free_energy_of_reaction_eV": 0.18}, "400 °C": {"log10_prefactor_per_s": 11.6, "log10_rate_once_there_per_s": -3.9, "log10_rate_at_1_bar_per_s": -6.9, "its_range_over_the_methods": [-8.8, -5.5], "free_energy_of_reaction_eV": 0.69}, "900 °C": {"log10_prefactor_per_s": 11.5, "log10_rate_once_there_per_s": 2.7, "log10_rate_at_1_bar_per_s": -1.5, "its_range_over_the_methods": [-2.6, -0.7], "free_energy_of_reaction_eV": 1.33}}}}], "run_times": ["r²SCAN+rVV10 relaxation of the film alone, in VASP, 5 runs (102 atoms): 590 to 1,249 s each on 16 vCPUs (AMD EPYC, Intel Xeon).", "a search for the reaction's paths with the learned potential PET-MAD and D3(BJ), 5 runs (104 atoms): 1,833 to 3,771 s each on 8 vCPUs (AMD EPYC).", "r²SCAN+rVV10 search for the saddle and its two sides, in VASP, with the learned potential PET-MAD choosing the steps, 6 runs (104 atoms): 9,201 to 21,882 s each on 16 vCPUs (AMD EPYC).", "r²SCAN+rVV10 relaxation of the products, in VASP, with the learned potential PET-MAD choosing the steps, 6 runs (104 atoms): 621 to 1,342 s each on 16 vCPUs (AMD EPYC, Intel Xeon).", "r²SCAN+rVV10 relaxation of the film once the gas is taken out, in VASP, with the learned potential PET-MAD choosing the steps, 6 runs (102 atoms): 591 to 1,478 s each on 16 vCPUs (AMD EPYC, Intel Xeon).", "a search for the molecule's other poses with the learned potential PET-MAD and D3(BJ), 5 runs (104 atoms): 43 to 64 s each on 4 vCPUs (AMD EPYC).", "r²SCAN+rVV10 relaxation of the intact molecule, in VASP, with the learned potential PET-MAD choosing the steps (104 atoms): 409 s on 16 vCPUs (AMD EPYC).", "single points in r²SCAN+rVV10, then rev-vdW-DF2, then r²SCAN, then PBE0-D3(BJ), in VASP, 22 runs (2 to 104 atoms): 176 to 6,912 s each on 16 vCPUs (AMD EPYC, Intel Xeon).", "r²SCAN+rVV10 vibrations of the reacting atoms, by finite differences, in VASP, 22 runs (102 to 104 atoms): 1,719 to 6,363 s each on 16 vCPUs (AMD EPYC, Intel Xeon).", "r²SCAN+rVV10 single points with no spin, opposed spins and as a triplet, in VASP, 11 runs (104 atoms): 1,458 to 2,464 s each on 16 vCPUs (AMD EPYC, Intel Xeon).", "r²SCAN+rVV10 relaxation and vibrations of the free gas, in VASP (2 atoms): 303 s on 16 vCPUs (Intel Xeon)."]}